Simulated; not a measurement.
{"material": "Fd-3m LaNi₂(110) on P6₃/mcm Ti₅Si₃(10-10)", "family": "joints between two conductors", "design": {"substrate": "Ti5Si3", "film": "LaNi2", "fit": 1}, "method": "One abrupt interface between two stoichiometric slabs in vacuum, at 0 K, with the film strained to the substrate. Indices are on the axes of each space group's standard setting. Each crystal was relaxed beforehand in r²SCAN+rVV10 in VASP. The learned potential PET-MAD ranked its faces and endings, and with D3 chose the arrangement, and but for magnetic metals and some other magnets set the film's thinning and inner displacements and each slab's far face, which DFT holds as they are. r²SCAN+rVV10 in our DFT code (PAW, 480 eV, dipole correction) relaxed up to 6 Å on each side of the interface, and the same atoms of each slab alone, for up to three pairs of endings. The values are those of the pair with the highest work of separation less the cost of its two cuts, which is the potential's less what the bare slabs gain in DFT.", "check_against_measurements": {"summary": "The works were compared with published values for 30 pairs. The 6 pairs of solid elements, whose values rest on estimated surface energies, were 0.27 J/m² off (root mean square), but the 24 of a metal on a carbide, nitride or boride, mostly measured as liquid drops and then raised by 28% (the median by which the solid metals' calculated surface energies exceed their liquids' measured surface tensions), were 1.3 J/m² too high on average, and their differences hardly beat predicting none (1.15 against 1.26 J/m²). The work functions of 41 faces, nearly all of elements, were 0.31 eV off, and 0.11 eV too low on average. Works between other compounds, and the distance, are unchecked. About a fifth of the library was added after this comparison: most of its magnets, ordered alloys and semimetals, every crystal of over 24 atoms, and those with Pr, Nd or a noble gas.", "properties": {"work of separation": {"bar": "missed, with an error in a change of 1.18 J/m², against a bar of 0.45 and 1.44 for predicting no change", "least_change_taken_as_resolved": "1.45 J/m²"}, "contact potential": {"bar": "missed, with an error in a change of 0.41 eV, against a bar of 0.30 and 0.82 for predicting no change", "least_change_taken_as_resolved": "0.45 eV"}}}, "warnings": ["Nothing tests how far the two crystals would react in time, or whether this interface could be grown. Other faces, endings or oxygen contents can give very different values."], "caution": "Some of these results are doubtful; see the notes after them.", "substrate": {"formula": "Ti5Si3", "space_group": "P6_3/mcm", "lattice_lengths_A": [7.44, 7.44, 5.104], "face": "(10-10)", "cells_in_the_ending": 1, "outer_planes_before_relaxing": "Ti₂, Ti₂ at 0.5 Å, Si₂ at 0.9 Å, Si₂ at 2.3 Å", "on_the_relaxed_bare_face": "each element's outermost atom lies at a depth of 0.0 Å for Ti and 0.6 Å for Si", "bare_work_function_eV": 3.68}, "film": {"formula": "LaNi2", "space_group": "Fd-3m", "lattice_lengths_A": [7.277, 7.277, 7.277], "face": "(110)", "cells_in_the_ending": 1, "outer_planes_before_relaxing": "Ni₂, La₂Ni₂ at 1.3 Å, Ni₂ at 2.6 Å", "on_the_relaxed_bare_face": "each element's outermost atom lies at a depth of 0.0 Å for La and 1.1 Å for Ni", "note": "The lattice lengths are the unstrained crystal's, and the bare levels the strained film's.", "bare_work_function_eV": 2.48}, "fit": "1 cell of LaNi₂(110) on 1 of Ti₅Si₃(10-10), with [1-10] along [0001], in 38.0 Å² and 62 atoms; the film is strained by +2.2% and −0.8% in the plane and −0.9% along its normal", "values": {"work_of_separation_J_per_m2": 3.87, "shortest_distance_across_A": 2.21, "contact_potential_eV": -1.2}, "standard_errors": {}, "definitions": {"work_of_separation_J_per_m2": "The energy to part the interface into two relaxed slabs, with the film still strained.", "shortest_distance_across_A": "The shortest distance between an atom of the substrate and one of the film.", "contact_potential_eV": "The film's work function less the substrate's, on the bare faces that join."}, "search": ["the learned potential PET-MAD, with D3's dispersion, relaxed 48 placings of 6 pairs of endings, and has a work of separation of 4.09 J/m² for this one", "Ti₅Si₃ ends, before relaxing and in one cell of its face, in Ti₂, Ti₂ at 0.5 Å, Si₂ at 0.9 Å, Si₂ at 2.3 Å", "LaNi₂ ends, before relaxing and in one cell of its face, in Ni₂, La₂Ni₂ at 1.3 Å, Ni₂ at 2.6 Å"], "other_endings": ["in the same DFT with Ti₅Si₃ ending in Ti₂Si₂, Ti₂ at 1.6 Å, Ti₂ at 2.1 Å, Si₂ at 2.5 Å, which ranks 0.38 J/m² behind: contact potential −1.50 eV and work of separation 3.49 J/m², with a bare work function of 3.98 eV for Ti₅Si₃ and Ni–Si nearest across (its joined cell's furthest atom, of La, moved 0.65 Å; less sure, for a rearranged bare slab)", "in the same DFT with Ti₅Si₃ ending in Si₂, Ti₂ at 0.4 Å, Ti₂ at 0.9 Å, Ti₂Si₂ at 2.5 Å, which ranks 0.54 J/m² behind: contact potential −2.16 eV and work of separation 3.30 J/m², with a bare work function of 4.64 eV for Ti₅Si₃ and Ni–Si nearest across (its joined cell's furthest atom, of Ni, moved 0.31 Å; less sure, for a rearranged bare slab)"], "bonding": "shortest distance across 2.21 Å (Ni–Si, the film's atom first); contacts within 1.17 times their covalent radii and 0.7 Å of both atoms' shortest: Ni–Si 5.3 per nm² at 2.21 Å, Ni–Ti 26.3 per nm² at 2.71–2.86 Å, La–Ti 15.8 per nm² at 3.10–3.36 Å", "structure": {"cell_A": [[5.104, 0.0, 0.0], [0.0, 7.44, 0.0], [0.0, 0.0, 38.4]], "symbols": "Ti Ti Si Si Ti Ti Ti Ti Si Si Si Si Ti Ti Ti Ti Ti Ti Si Si Ti Ti Ti Ti Si Si Si Si Ti Ti Ti Ti La La Ni Ni Ni Ni La La Ni Ni Ni Ni La La Ni Ni Ni Ni La La Ni Ni Ni Ni La La Ni Ni Ni Ni", "substrate_atoms": 32, "positions_from_the_learned_potential_A": [[3.82, 1.92, 7.32], [1.28, 5.53, 7.32], [3.84, 4.53, 7.21], [1.26, 2.92, 7.21], [3.83, 6.5, 8.8], [1.27, 0.94, 8.8], [5.1, 3.72, 9.36], [2.55, 3.72, 9.36], [1.28, 5.99, 9.75], [3.83, 1.45, 9.75], [3.83, 5.18, 11.12], [1.28, 2.25, 11.12], [5.1, 0.0, 11.51], [2.55, 0.0, 11.51], [1.28, 4.65, 12.03], [3.83, 2.79, 12.03], [3.83, 5.58, 13.64], [1.28, 1.86, 13.64], [3.83, 0.81, 13.63], [1.28, 6.63, 13.63], [3.83, 2.82, 15.2], [1.28, 4.62, 15.2], [0.0, 0.0, 15.75], [2.55, 0.0, 15.75], [1.28, 2.25, 16.17], [3.83, 5.19, 16.17], [3.82, 1.48, 17.41], [1.27, 5.96, 17.41], [0.0, 3.72, 17.92], [2.56, 3.73, 17.92], [1.27, 0.84, 18.46], [3.82, 6.6, 18.47], [1.29, 2.44, 31.17], [3.84, 5.01, 31.19], [0.01, 7.43, 30.64], [2.56, 7.43, 30.64], [3.84, 1.96, 29.74], [1.29, 5.46, 29.74], [3.85, 6.46, 28.32], [1.3, 0.96, 28.32], [2.56, 3.72, 28.58], [0.01, 3.71, 28.58], [1.29, 5.52, 27.15], [3.84, 1.9, 27.15], [1.28, 2.78, 25.88], [3.83, 4.64, 25.88], [0.0, 7.44, 25.88], [2.56, 7.43, 25.88], [3.84, 1.85, 24.63], [1.29, 5.57, 24.63], [3.84, 6.53, 23.37], [1.28, 0.89, 23.36], [2.56, 3.71, 23.38], [0.01, 3.71, 23.38], [1.29, 5.6, 22.1], [3.85, 1.83, 22.1], [1.31, 2.76, 20.89], [3.86, 4.67, 20.89], [0.01, 0.0, 20.7], [2.57, 7.44, 20.7], [3.86, 1.78, 19.59], [1.3, 5.65, 19.59]], "relaxed_positions_A": [[3.82, 1.92, 7.32], [1.28, 5.53, 7.32], [3.84, 4.53, 7.21], [1.26, 2.92, 7.21], [3.83, 6.5, 8.8], [1.27, 0.94, 8.8], [5.1, 3.72, 9.36], [2.55, 3.72, 9.36], [1.28, 5.99, 9.75], [3.83, 1.45, 9.75], [3.83, 5.18, 11.12], [1.28, 2.25, 11.12], [5.1, 0.0, 11.51], [2.55, 0.0, 11.51], [1.28, 4.65, 12.03], [3.83, 2.79, 12.03], [3.83, 5.58, 13.65], [1.28, 1.86, 13.65], [3.83, 0.81, 13.64], [1.28, 6.63, 13.64], [3.83, 2.83, 15.22], [1.28, 4.61, 15.22], [0.0, 0.01, 15.78], [2.55, -0.01, 15.78], [1.29, 2.25, 16.2], [3.84, 5.19, 16.2], [3.82, 1.49, 17.43], [1.27, 5.95, 17.42], [0.0, 3.71, 17.96], [2.56, 3.73, 17.96], [1.27, 0.82, 18.48], [3.82, 6.62, 18.48], [1.3, 2.44, 31.24], [3.85, 5.01, 31.26], [0.02, 7.44, 30.71], [2.57, 7.43, 30.71], [3.85, 1.97, 29.81], [1.3, 5.46, 29.82], [3.85, 6.46, 28.39], [1.3, 0.97, 28.39], [2.57, 3.72, 28.65], [0.02, 3.71, 28.65], [1.29, 5.52, 27.22], [3.85, 1.91, 27.22], [1.29, 2.79, 25.95], [3.84, 4.64, 25.95], [0.01, 7.44, 25.95], [2.56, 7.43, 25.95], [3.84, 1.85, 24.69], [1.28, 5.58, 24.69], [3.83, 6.53, 23.41], [1.28, 0.9, 23.41], [2.56, 3.72, 23.44], [0.01, 3.72, 23.44], [1.29, 5.6, 22.15], [3.84, 1.83, 22.15], [1.3, 2.74, 20.9], [3.85, 4.69, 20.9], [0.01, -0.0, 20.74], [2.56, 7.44, 20.74], [3.85, 1.78, 19.61], [1.29, 5.65, 19.61]], "largest_force_eV_per_A": 0.014}, "notes_on_the_results": {"warnings": ["Alone, the slab of LaNi₂ has rearranged, moving an atom of La by 2.5 Å. Its bare levels are that slab's, and the work is measured against it."]}, "run_times": ["structure search with the learned potential PET-MAD and D3 (62 atoms): 277 s on 16 vCPUs (AMD EPYC).", "r²SCAN+rVV10 relaxation of a slab in our DFT code, 6 runs (32 to 62 atoms): 31 to 163 s each on 16 vCPUs (AMD EPYC, Intel Xeon).", "r²SCAN+rVV10 single point of a slab in our DFT code, 6 runs (32 to 62 atoms): 29 to 164 s each on 16 vCPUs (AMD EPYC, Intel Xeon).", "r²SCAN+rVV10 relaxation of a slab in our DFT code (30 atoms): 245 s on 16 vCPUs (Intel Xeon).", "r²SCAN+rVV10 single point of a slab in our DFT code (30 atoms): 199 s on 16 vCPUs (Intel Xeon)."]}